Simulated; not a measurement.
{"formula": "Sr3Al2HfO8", "space_group": "P-3m1", "property": "dielectric response", "method": {"name": "r²SCAN perturbation theory, at 0 K", "program": "dft"}, "notes": ["The indices and the reflectance, at normal incidence, hold well below the gap and above the vibrations, and the polarisability is by Clausius and Mossotti's relation. A single permittivity is a mean over directions, and the single index and the reflectance follow from the mean electronic permittivity. The principal indices are listed lowest first, and the birefringence is their spread.", "Tensors have x along a and y in the plane of a and b, and a Born tensor is that of the atom at its site's listed position, with a row for each direction of the field. An element's sites are numbered in the structure's order.", "The listed frequencies are harmonic, at Γ and transverse, with each degenerate set given once, and a negative one is imaginary. Stability away from Γ wasn't calculated.", "The values leave out spin–orbit coupling.", "The remaining notes are on the crystal's structure and ground state.", "The gap in r²SCAN is typically 20 to 30% too narrow, by our tests."], "caution": "Some of these results are doubtful; see the notes after them.", "structure": {"cell": {"a": 5.619, "c": 7.082}, "sites": [["Sr", "1a", 0, 0, 0], ["Sr", "2d", "1/3", "2/3", 0.3427], ["Al", "2d", "1/3", "2/3", 0.7868], ["Hf", "1b", 0, 0, 0.5], ["O", "2d", "1/3", "2/3", 0.0256], ["O", "6i", 0.1695, 0.8305, 0.6754]], "relaxed_in": "r²SCAN", "starting_structure": "a calculated one from the Alexandria database"}, "values": {"static_permittivity": null, "electronic_permittivity": 3.43, "ionic_permittivity": null, "refractive_index": 1.85, "principal_refractive_indices": [1.84, 1.84, 1.873], "birefringence": 0.033, "reflectance_below_the_gap": 0.089, "electronic_polarisability_Å3_per_formula_unit": 20.7, "static_permittivity_tensor": null, "electronic_permittivity_tensor": [[3.39, 0, 0], [0, 3.39, 0], [0, 0, 3.51]], "born_charges_e": [{"site": "Sr1", "mean": 2.6, "tensor": [[2.41, 0, 0], [0, 2.41, 0], [0, 0, 2.99]]}, {"site": "Sr2", "mean": 2.45, "tensor": [[2.35, 0, 0], [0, 2.35, 0], [0, 0, 2.65]]}, {"site": "Al", "mean": 2.86, "tensor": [[2.77, 0, 0], [0, 2.77, 0], [0, 0, 3.03]]}, {"site": "Hf", "mean": 4.9, "tensor": [[4.97, 0, 0], [0, 4.97, 0], [0, 0, 4.76]]}, {"site": "O1", "mean": -2.15, "tensor": [[-1.74, 0, 0], [0, -1.74, 0], [0, 0, -2.97]]}, {"site": "O2", "mean": -2.3, "tensor": [[-2.64, 0.49, -0.72], [0.49, -2.08, 0.41], [-0.52, 0.3, -2.2]]}], "infrared_active_frequencies_cm-1": [-115, 103, 104, 129, 164, 227, 310, 311, 443, 446, 703, 790, 906], "permittivity_that_each_adds": null, "other_optical_frequencies_cm-1": [50, 61, 118, 139, 160, 208, 339, 362, 454, 504, 731, 854, 920], "highest_polar_longitudinal_frequency_cm-1": 993}, "ground_state": {"method": "r²SCAN", "program": "dft", "energy_above_hull_meV_per_atom": 68, "magnetic_order": "none"}, "notes_on_the_results": {"notes": ["The static permittivity is too unsure to count as a result. A vibration at Γ is imaginary, at 115i cm⁻¹, so in r²SCAN the crystal would distort, unless zero-point motion or heat holds it. The ions' response holds only at a minimum. Moving the atoms along the vibration at 115i cm⁻¹ would lower the space group to Cm or C2, or further, depending on how its components are combined. From the electrons and the real vibrations alone, the static permittivity would be 14.8 in the plane of a and b and 16.2 along c, with a mean of 15.3. That leaves out a polar vibration that came out imaginary or at zero, so a real crystal's value may be far higher for a field along that vibration's dipole.", "The lowest optical vibration's kinetic energy is 60% O and 39% Sr, and the highest one's 68% O and 32% Al.", "By site, the lowest vibration's kinetic energy is 58% O1 and 39% Sr1.", "The structure's symmetry forbids piezoelectricity."], "on_the_method": {"known_error": "In our tests against measurements, in r²SCAN, electronic permittivities under 5, in transition metals' compounds, were typically 10% off (4 crystals)."}}, "run_times": {"this_property": ["r²SCAN DFPT Γ-point phonons, permittivity and Born charges with their ground state (14 atoms, 4×4×4 k-mesh, further k-points of its own for the field's response): 32 s on 16 vCPUs (Intel Xeon)."]}}